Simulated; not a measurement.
{"formula": "RbTlPbF4", "space_group": "I4mm", "property": "Bader charges", "method": {"name": "r²SCAN, with Bader's analysis of the density", "program": "our DFT code", "known_error": "In our tests on over 100 crystals, our DFT code's and VASP's mean charges of an element differed by 0.01 e in the median, and by about 0.3 e at most, in perchlorates, where our DFT code's match a calculation with all the electrons."}, "notes": ["Sites are numbered by element in the order of the structure's list, and are given only where an element's atoms differ by 0.05 e or more.", "A Bader charge is not an oxidation state: in a salt it's usually smaller, and in an alloy it also counts how the atoms share the space.", "Our own script averages the atoms' charges, and gives any maximum of the density on a bond between two like atoms of a non-metal or metalloid to those atoms.", "The values leave out spin–orbit coupling.", "The remaining notes are on the crystal's structure and ground state.", "Without spin–orbit coupling, the gap in r²SCAN of a halide of Tl or Pb is typically about 10% too narrow.", "With spin–orbit coupling a gap in r²SCAN is usually too narrow, so it needn't be nearer the real one than the gap without."], "values": {"mean_charges_e": {"Rb": 0.91, "Tl": 0.78, "Pb": 1.51, "F": -0.8}, "charges_of_unlike_sites_e": {"F1": -0.8, "F2": -0.84, "F3": -0.78}, "mean_basin_volumes_Å3": {"Rb": 24.7, "Tl": 30.6, "Pb": 23.6, "F": 16.2}}, "structure": {"cell": {"a": 4.044, "c": 17.61}, "sites": [["Rb", "2a", 0, 0, 0], ["Tl", "2a", 0, 0, 0.3305], ["Pb", "2a", 0, 0, 0.6814], ["F", "2a", 0, 0, 0.4581], ["F", "2a", 0, 0, 0.8381], ["F", "4b", 0, 0.5, 0.1189]], "relaxed_in": "r²SCAN", "starting_structure": "a calculated one from the Alexandria database"}, "ground_state": {"method": "r²SCAN", "program": "our DFT code", "energy_above_hull_meV_per_atom": 69, "magnetic_order": "none"}, "run_times": {"this_property": ["Our DFT code, r²SCAN single point with Bader charges (7 atoms, 243 k-points): 10 s on 4 vCPUs (Intel Xeon)."]}}